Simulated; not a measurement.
{"fragment": "CH3O", "formula": "CH3O", "face": "hexagonal MoSi₂(10-11)", "about": "Part of a network of reactions for the thermal atomic layer deposition of MoSi2 on itself. The slab was cut from the crystal at rev-vdW-DF2's lattice (a = 4.612, c = 6.600 Å), and is 6.8 Å thick, with its lowest 45% of atoms held and Si outermost. In rev-vdW-DF2 it had the lowest surface energy, by only 0.7%, of 24 endings of 6 low-index faces that aren't polar, each in its smallest cell, at chemical potentials midway between those of the film's equilibria with its two neighbouring solids. In rev-vdW-DF2's tests of this slab with Cl, CO and an adatom, a finer k-mesh than the energies' moved an energy of adsorption by up to 0.02 eV (1.5%), a wider cell (where the site was the same) by 0.02 eV (1.3%), and more held layers by 0.03 eV (2.0%), where the percentages are of those energies' mean size. The solid MoSi2 of a cycle's reactions is the usual form, against which this one's static energy is +0.028 eV an atom in rev-vdW-DF2. The film is taken to be this form of the crystal, though it may grow in another, or be amorphous.", "method": "Plane-wave PAW DFT. rev-vdW-DF2 made the structures and vibrations, from starts that learned potentials proposed, and r²SCAN+rVV10, optB88-vdW and RPBE are single points on those structures. optB88-vdW is close kin to rev-vdW-DF2, so their agreement shows little, and RPBE has no dispersion, so it binds large fragments too weakly. A star marks what is adsorbed. Each fragment is alone in its cell on a clean face, where a film that grows is crowded and rough. Energies are electronic, with no zero-point energy unless they say so. The slab is Mo18Si42, with its lowest 27 atoms held, in a cell of 1.07 nm² by 22.5 Å, with a dipole correction. Its k-mesh is 2×2 shifted for structures and 3×3 for energies, which are extrapolated from a Gaussian smearing of 0.2 eV. Each energy had a search for lower electronic states. rev-vdW-DF2's also tested for a magnet, and the other methods have spin only where it found one. Free molecules and solids were relaxed in rev-vdW-DF2 too, in cells and meshes of their own, and each method has one cutoff for them and the slab. Atoms count as bonded within 1.22 times the sum of their covalent radii plus 0.1 Å, and hollows of different stacking aren't told apart. Wavenumbers are with the slab held still, so by the reduced mass the stretch of a bond to one of its atoms is too low, by up to about half where that atom is much the lighter.", "search": "The learned potential PET-MAD relaxed 40 starts, which were made by docking it at random sites. It then tried 16 changes to the lowest. Another learned potential relaxed 96 more starts. DFT relaxed 4 of the proposed structures.", "known_errors": ["Against 9 binding energies of H, O and small molecules on Ru, Rh and Ir, derived from measurements, the mean absolute error was 0.33 eV (29% of the mean size) in rev-vdW-DF2, 0.49 (43%) in r²SCAN+rVV10, 0.33 (29%) in optB88-vdW and 0.29 (25%) in RPBE. In rev-vdW-DF2, all of them were too strong. RPBE's error is mostly that of NH₃ and two alkanes, which it binds too weakly or not at all. In rev-vdW-DF2, 7 differences between them of over 0.2 eV (0.61 on average) were 25% off, and 100% had the right sign. So rev-vdW-DF2 missed our pass mark (0.2 eV and 25%, with differences under 50% off and 85% right in sign). Trends between faces are barely tested. No measured case had a halogen, a precursor or a large ligand, or was on Mo or a compound.", "A random 75 early fragments were searched again, about three times as hard and from another seed. In rev-vdW-DF2 that found a state over 0.1 eV lower (3% of a mean formation energy) in 6 of them, by at most 0.8 eV. The larger ones among them had had about 50 to 65 starts on PET-MAD, where later ones have 112."], "first_starts_that_became_something_else_on_PET-MAD": {"HCHO* + H*": 1}, "formation_energy_eV": {"reaction": "CH4(g) + H2O(g) → CH3O* + 1.5 H2(g)", "rev-vdW-DF2": -0.18, "r²SCAN+rVV10": -0.24, "optB88-vdW": -0.3, "RPBE": 0.63, "range": "0.93 eV, 276% of their mean size (0.12 eV without RPBE)", "signs": "differ, but only by RPBE's"}, "in_rev-vdW-DF2": {"bonded": "O to 1 Mo and 1 Si", "bonds_to_the_slab_Å": {"O5–Si(s)": [1.74], "O5–Mo(s)": [2.25]}, "own_bonds_Å": {"C1–H2": 1.1, "C1–H3": 1.1, "C1–H4": 1.1, "C1–O5": 1.44}, "bader_charge_e": -0.79, "bader_charges_e": {"C1": 0.46, "H2": 0.02, "H3": 0.03, "H4": 0.03, "O5": -1.34}, "work_function_eV": {"clean": 5.07, "with_it": 4.5}, "d_band_centre_of_the_bonded_atoms_when_clean_eV": -0.1, "largest_move_of_a_slab_atom_Å": 0.55, "wavenumbers_cm-1": "44 137 160 227 284 486 1001 1128 1158 1418 1423 1440 2924 3001 3016", "poses_and_their_eV_above_it_on_the_structures_mesh": [["O to 1 Mo and 1 Si", 0.0], ["O to 1 Si", 0.28]], "structure_Å": "C1 0.00 0.00 1.98; H2 -0.58 -0.67 2.63; H3 1.07 -0.22 2.09; H4 -0.20 1.05 2.24; O5 -0.36 -0.23 0.60; Mo(s) 0.63 0.72 -1.18; Si(s) -1.94 -0.76 0.10"}, "run_times": ["a search for a fragment's poses with the learned potential PET-MAD (65 atoms): 180 s on 16 vCPUs (AMD EPYC).", "relaxations with a learned potential, and not DFT (65 atoms): 11 s on one shared H100.", "rev-vdW-DF2 relaxation of a slab, 5 runs (60 to 65 atoms): 35 to 165 s each on 16 vCPUs (AMD EPYC, Intel Xeon).", "rev-vdW-DF2 single point on a slab, with a search for lower electronic states, 3 runs (60 to 65 atoms): 17 to 202 s each on 16 vCPUs (AMD EPYC).", "r²SCAN+rVV10 single point on a slab, with a search for lower electronic states, 2 runs (60 to 65 atoms): 61 to 62 s each on 16 vCPUs (AMD EPYC).", "optB88-vdW single point on a slab, with a search for lower electronic states, 2 runs (60 to 65 atoms): 24 to 101 s each on 16 vCPUs (AMD EPYC, Intel Xeon).", "RPBE single point on a slab, with a search for lower electronic states, 2 runs (60 to 65 atoms): 26 to 34 s each on 16 vCPUs (AMD EPYC, Intel Xeon).", "rev-vdW-DF2 force constants of an adsorbate by finite differences in the DFT code (65 atoms): 240 s on 16 vCPUs (AMD EPYC)."]}